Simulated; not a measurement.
{"formula": "NbSe2", "space_group": "P6_3/mmc", "property": "electric field gradients and quadrupole couplings", "method": {"name": "r²SCAN+rVV10", "program": "dft", "known_error": "In our tests on 74 crystals, none a known magnet or with a U, 83 quadrupole couplings lay typically 10% from the measured ones, but small ones can be far off, and in four salts with nearly degenerate d orbitals Fe's Mössbauer splittings were mostly 1.6 to 3 times too large."}, "notes": ["The gradients are for atoms at rest. Vzz is the tensor's principal value of largest size. A coupling is the size of eQVzz/h, for the isotope's tabulated quadrupole moment Q (Stone, IAEA, INDC(NDS)-0833, 2021).", "The gradients are those of the magnetic state, whose order, uneven filling of the orbitals or slight distortion can give a site a gradient or an asymmetry that the structure's symmetry forbids. Where it makes a site's atoms differ, the largest is given. An NQR line leaves out the hyperfine field of that order, which would split it.", "The remaining notes are on the crystal's structure and ground state.", "r²SCAN+rVV10 can give a metal moments that are too large, or that the real one lacks, and can choose the wrong order."], "caution": "Some of these results are doubtful; see the notes after them.", "structure": {"cell": {"a": 3.476, "c": 12.816}, "sites": [["Nb", "2b", 0, 1, 0.25], ["Se", "4f", "-1/3", "1/3", 0.1201]], "relaxed_in": "r²SCAN+rVV10", "starting_structure": "a calculated one from the Alexandria database"}, "values": {"sites": {"Nb": {"Vzz_1e21_V_per_m2": -7.68, "asymmetry": 0.0, "Vzz_axis": "along c", "isotope": "93Nb", "quadrupole_coupling_size_MHz": 59.4, "highest_NQR_line_MHz": 9.91}, "Se": {"Vzz_1e21_V_per_m2": -5.92, "asymmetry": 0.0}}}, "measured": ["The measured quadrupole coupling of its Nb atoms is about 62 MHz, for ⁹³Nb, above the charge-density-wave transition, by nuclear magnetic resonance (quoted by Gomez et al., arXiv:1505.00839, 2015)."], "ground_state": {"method": "r²SCAN+rVV10", "program": "dft", "energy_above_hull_meV_per_atom": 0, "magnetic_order": "ferromagnetic", "kind_of_order_is_decided_in_this_method": false}, "notes_on_the_results": {"notes": ["By Löwdin's projections, Nb's d orbitals hold 4.07 electrons, and dxy + dx²−y² − (dxz + dyz)/2 − dz² is −0.01, with z along the axis of Vzz. These counts move charge from anions to cations, so they compare only between sites with like neighbours, and to about 0.03 electron. A positive imbalance makes Vzz more positive, but uneven p orbitals, which aren't counted, often outweigh it.", "At Se, a coarser mesh of k-points may change the gradient by up to a quarter, or by 0.04 × 10²¹ V/m² where it is small.", "The remaining notes are on the crystal's structure and ground state.", "The magnetic order is undecided, since the lowest states are too close to rank with confidence."]}, "run_times": {"this_property": ["r²SCAN+rVV10 single point with electric field gradients, 2 runs (24 atoms, spin-polarised): 97 s (180 k-points) and 2.9 min (360 k-points) on 16 vCPUs (AMD EPYC).", "r²SCAN+rVV10 single point (24 atoms, 180 k-points, spin-polarised): 2.0 min on 16 vCPUs (AMD EPYC).", "Together these used 1.7 vCPU-hours."]}}